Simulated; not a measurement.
{"formula": "C2H8NNaO6P2", "space_group": "P-1", "property": "point defect", "of": {"defect": "Na vacancy"}, "method": {"name": "HSE06 supercell at one k-point, with the atoms held where r²SCAN+rVV10 left them after a search in PBEsol, and corrected for its size", "program": "VASP 6.6.1, with our DFT code for the band gap and the permittivities, and pydefect 0.10.1 for the correction", "known_error": "This sort of defect wasn't checked systematically, but donors' levels deeper than 0.1 eV were 0.3 eV from measured ones on average, and anion vacancies' 0.5 eV; it binds localised holes less deeply than our study in r²SCAN, by up to 2 eV in the widest gaps."}, "notes": ["Charges from +1 to −3 were calculated, in a supercell of 120 atoms whose images lie 10.5 Å apart. There, at one mean-value k-point, away from Γ, VASP relaxed 15 defect structures with PBEsol, and then, with r²SCAN+rVV10, the best at each charge that the defect held. A relaxation stops, often at its first step in the second functional, once it is predicted to gain under 4 meV more in the first or 8 meV in the second, and that gain is counted. One that runs out of steps may have up to 50 meV left. The size correction (after Kumagai and Oba) uses a static permittivity of 3.8 to 5.0 by axis.", "The remaining notes are on the crystal's structure and ground state.", "The gap in r²SCAN+rVV10 is typically 20 to 30% too narrow, by our tests."], "caution": "Some of these results are doubtful; see the notes after them.", "values": {"host_band_gap_eV": 7.23, "stable_charges": [0, -1], "further_charges_may_be_stable": true, "transition_levels": [{"charges": "0/-1", "above_valence_band_eV": 0.85, "below_conduction_band_eV": 6.38}]}, "structure": {"cell": {"a": 5.502, "b": 7.965, "c": 8.99, "alpha": 98.56, "beta": 101.96, "gamma": 101.45}, "sites": [["Na", "2i", 0.0506, 0.3711, 0.3499], ["C", "2i", 0.2536, 0.1966, 0.7687], ["C", "2i", 0.3002, 0.2928, 0.9362], ["P", "2i", 0.3483, 0.9878, 0.7675], ["P", "2i", 0.4044, 0.3437, 0.6532], ["O", "2i", 0.1703, 0.8855, 0.8591], ["O", "2i", 0.2413, 0.4721, 0.6332], ["O", "2i", 0.2728, 0.8823, 0.6045], ["O", "2i", 0.3138, 0.5941, 0.2754], ["O", "2i", 0.3485, 0.2223, 0.4852], ["O", "2i", 0.3742, 0.9749, 0.1481], ["N", "2i", 0.028, 0.844, 0.3009], ["H", "2i", 0.0824, 0.8962, 0.4183], ["H", "2i", 0.0983, 0.7314, 0.289], ["H", "2i", 0.1316, 0.9254, 0.2441], ["H", "2i", 0.23, 0.4118, 0.9389], ["H", "2i", 0.2014, 0.2111, 1.0031], ["H", "2i", 0.2473, 0.9162, 0.9757], ["H", "2i", 0.4998, 0.188, 0.4549], ["H", "2i", 0.5033, 0.328, 0.9927]], "relaxed_in": "r²SCAN+rVV10", "starting_structure": "a measured one from the Crystallography Open Database"}, "ground_state": {"method": "r²SCAN+rVV10", "program": "our DFT code", "energy_above_hull_meV_per_atom": 82, "magnetic_order": "none"}, "notes_on_the_results": {"notes": ["VASP then ran HSE06 on two of the defect's structures and on the perfect cell, with the atoms held. Those are the states that were stable in r²SCAN or might become so, and the hybrid hasn't tested any other charge. The valence-band top is the perfect cell's highest level, moved by r²SCAN's step from its k-point to the true top, and the gap of 7.2 eV is HSE06's by our DFT code.", "As the Fermi level rises through the gap, the defect's charge goes from 0 to −1. (0/−1) lies 0.85 eV above the valence-band top and 6.38 eV below the conduction-band bottom. No positive state was found to be stable in the gap (but no starting structure put a second hole into the first one's distortion).", "Counting from the valence-band top, the study from r²SCAN+rVV10's energies, in the same gap, has (0/−1) at 2.03 eV. That study's energy at a charge of 0 isn't plain r²SCAN's, whose self-interaction tends to spread a carrier. The trapped hole's energy is taken from its orbital, as calculated in the same structure without that carrier.", "At a charge of −1, its 6 nearest O (at first 2.24 to 2.56 Å away) move by up to 0.4 Å outwards. At a charge of 0, with one unpaired electron and 90% of the atoms' spin on two O, its 6 nearest O (at first 2.24 to 2.56 Å away) move by up to 0.3 Å outwards.", "At a charge of −1, HSE06 leaves a force of 0.9 eV/Å, net of any in the perfect cell, on an atom, so that state might gain up to some tenths of an eV by relaxing. With self-interaction taken out, the study in r²SCAN traps a hole 2.03 eV from the valence-band top, at a charge of 0. Methods can differ by half an eV or more on such a carrier, even on one structure.", "HSE06 often makes so wide a gap too narrow, by a few tenths of an eV or, in the widest, by over 2 eV, so levels may lie further from one edge or both than is given, and one just inside the true gap may be missed."]}, "run_times": {"this_property": ["Our DFT code, r²SCAN single point, 2 runs (40 atoms): 6 s (24 k-points) and 15 s (112 k-points) on 16 vCPUs (AMD EPYC).", "Our DFT code, r²SCAN single point with band energies, 2 runs (40 atoms, 24 k-points): 11 s (bands at 15 k-points) and 19 s (bands at 112 k-points) on 16 vCPUs (AMD EPYC).", "Our DFT code, HSE06 single point with band energies (40 atoms, 16 k-points, bands at 1 k-point): 1.8 min on 16 vCPUs (AMD EPYC).", "Our DFT code, r²SCAN single point with band energies (40 atoms, 72 k-points, bands at 4 k-points): 13 s on 16 vCPUs (AMD EPYC).", "Our DFT code, r²SCAN DFPT Γ-point phonons, permittivity and Born charges with their ground state (40 atoms, 24 k-points, further k-points of its own for the field's response): 93 s on 16 vCPUs (AMD EPYC).", "pydefect, finite-size charge corrections, 32 runs: 2 to 6 s each on 4 vCPUs, summing to 99 s.", "Its runs, timed or not, include those on the perfect crystal, and the semilocal search for the defect's structures."]}}